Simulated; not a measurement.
{"formula": "SrNi5Sb3", "space_group": "Cmcm", "property": "Mössbauer parameters", "of": {"nucleus": "121Sb"}, "method": {"name": "r²SCAN", "program": "dft", "known_error": "In our tests its isomer shifts missed 16 measured ones by 0.5 mm/s on average, and its quadrupole couplings missed 83 measured ones of various elements, three of them Sb's, by 10% in the median."}, "notes": ["The parameters are for atoms at rest. Velocities are for the γ ray of 37.13 keV. The coupling is eQVzz, for the ground level's tabulated quadrupole moment Q of −543 mb (Stone, IAEA, INDC(NDS)-0833, 2021). A site's number counts its element's sites in the structure's order.", "The isomer shift is against InSb, from the density at the nucleus by a straight line that is fitted to the measured shifts of 16 sites. In our tests that line put InSb itself at +0.47 mm/s, and not at zero. How well it ranks similar crystals hasn't been tested.", "Spin–orbit coupling is left out, which can move the gradients at and beside Sb. In our tests it moved some heavy elements' by next to nothing, and Bi's in Bi₂Se₃ by over half."], "structure": {"cell": {"a": 4.012, "b": 12.81, "c": 12.439}, "sites": [["Sr", "4c", 0, 0.1787, 0.25], ["Ni", "4a", 0, 0, 0], ["Ni", "8f", 0, 0.1832, 0.57], ["Ni", "8f", 0, 0.4589, 0.1441], ["Sb", "4c", 0, 0.9012, 0.25], ["Sb", "8f", 0, 0.3734, 0.54]], "relaxed_in": "r²SCAN", "starting_structure": "a calculated one from the Open Quantum Materials Database"}, "values": {"sites": {"Sb1": {"isomer_shift_mm_per_s": 2.18, "quadrupole_coupling_mm_per_s": 3.18, "Vzz_1e21_V_per_m2": -7.25, "asymmetry": 0.72, "Vzz_axis": "along a"}, "Sb2": {"isomer_shift_mm_per_s": 2.21, "quadrupole_coupling_mm_per_s": -1.22, "Vzz_1e21_V_per_m2": 2.78, "asymmetry": 0.36, "Vzz_axis": "along a"}}, "mean_isomer_shift_mm_per_s": 2.2}, "ground_state": {"method": "r²SCAN", "program": "dft", "energy_above_hull_meV_per_atom": 7, "magnetic_order": "none"}, "notes_on_the_results": {"notes": ["By Löwdin's projections, Sb1's valence shell holds 1.55 s and 3.74 p electrons, of which the p orbital along the axis of Vzz holds 1.27 electrons, and the two across it 1.23 each on average; Sb2's valence shell holds 1.56 s and 3.76 p electrons, of which the p orbital along the axis of Vzz holds 1.25 electrons, and the two across it 1.25 each on average. These counts move charge from anions to cations, so they compare only between sites with like neighbours, and to about 0.03 electron. In our tests an imbalance of under 0.2 electron followed the gradient poorly. In a few test crystals an s electron was worth about −19 mm/s of shift, and a p electron +1."]}, "run_times": {"this_property": ["r²SCAN single point with electric field gradients, 2 runs (18 atoms): 22 s (288 k-points) and 58 s (640 k-points) on 16 vCPUs (Intel Xeon).", "r²SCAN single point (18 atoms, 288 k-points): 37 s on 16 vCPUs (Intel Xeon).", "Together these used 31 vCPU-minutes."]}}